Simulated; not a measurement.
{"formula": "CaZn8", "space_group": "I4/mmm", "property": "relaxed structure and formation energy", "method": {"name": "r²SCAN", "program": "dft", "known_error": "On alloys and other crystals with few anions or none in our tests, it missed measured formation enthalpies by 0.05 eV per atom and volumes by 1.5% on average. Its competing phases and elements may have used any of our builds. Put on one zero, their energies agreed within 0.13 meV per atom in nine of ten, but about one magnetic run in fifty ended in another state."}, "notes": ["The hull is built from a list of measured and predicted phases of these elements, in the same method. Most of those were relaxed by a learned potential and then loosely by DFT, which in a few left the potential's cell as it was.", "The states at the Fermi level are averaged over about 0.1 eV.", "A label such as Zn1 counts that element's sites, in the structure's order.", "The formation energy is relative to fcc Ca and hcp Zn.", "Our list of phases has no other structure of this formula, so none was compared."], "caution": "Some of these results are doubtful; see the notes after them.", "values": {"formation_energy_eV_per_atom": -0.034, "energy_above_hull_meV_per_atom": 190, "cohesive_energy_eV_per_atom": 1.57, "band_gap_eV": 0.0, "states_at_fermi_level_per_eV_per_atom": 0.27, "unenhanced_sommerfeld_coefficient_mJ_per_K2_per_mol_of_atoms": 0.63, "density_g_per_cm3": 6.39, "volume_Å3_per_atom": 16.25, "magnetic_order": "none", "dimensions_of_bonding": 3, "is_polar": false, "nearest_neighbours_Å": {"Zn–Zn": 2.59, "Ca–Zn": 2.95}, "neighbours": {"Ca": "12 Zn (4 at 2.95 and 8 at 2.99 Å) [cuboctahedron]", "Zn1": "10 Zn at 2.59 to 3.11 Å and 2 Ca at 2.99 Å [cuboctahedron]", "Zn2": "11 Zn at 2.60 to 2.91 Å and 1 Ca at 2.95 Å [cuboctahedron]"}, "lowest_mixture_of_other_formulas": [{"formula": "Ca4Zn51", "space_group": "R-3", "share_of_atoms": 0.591, "formation_energy_eV_per_atom": -0.196, "structure_is_from": "the Materials Project"}, {"formula": "CaZn5", "space_group": "P6/mmm", "share_of_atoms": 0.409, "formation_energy_eV_per_atom": -0.263, "structure_is_from": "the Materials Project"}], "energy_above_that_mixture_meV_per_atom": 190}, "structure": {"cell": {"a": 8.498, "c": 4.052}, "sites": [["Ca", "2a", 0, 0, 0], ["Zn", "8h", 0.3173, 0.3173, 0], ["Zn", "8i", 0.3472, 0, 0]], "relaxed_in": "r²SCAN", "before_relaxation": {"source": "a guess, made by putting other elements into a known structure and scaling its cell", "space_group": "I4/mmm", "cell": {"a": 8.608, "c": 3.965}, "sites": [["Ca", "2a", 0, 0, 0], ["Zn", "8h", 0.3332, 0.3332, 0], ["Zn", "8i", 0.3337, 0, 0]]}}, "notes_on_the_results": {"notes": ["DFT reaches this structure both by itself and after a learned potential has taken the relaxation's first steps. No distortion of lower symmetry was looked for, except any that an order of spins or orbitals brings, so the crystal may be unstable against one.", "In a separate calculation of its elastic constants at 0 K, a strain lowered the structure's energy, so it came out mechanically unstable. These values are for it undistorted.", "No lower state came from starting with parallel spins."]}, "run_times": {"relaxation_and_ground_state": ["The learned potential PET-MAD, first guess at the structure, which DFT may not use (9 atoms): 14 s on 4 vCPUs (AMD EPYC).", "r²SCAN single point, 6 runs (9 atoms): from 7 s (81 k-points, spin-polarised) to 13 s (648 k-points) on 4 vCPUs (AMD EPYC), summing to 56 s.", "r²SCAN relaxation (9 atoms, 320 k-points, 4 steps): 8 s on 16 vCPUs (AMD EPYC).", "r²SCAN relaxation (9 atoms, 160 k-points, 5 steps): 8 s on 4 vCPUs (AMD EPYC).", "r²SCAN single point with band energies (9 atoms, 320 k-points, bands at 150 k-points): 6 s on 16 vCPUs (AMD EPYC).", "Together these used 8.9 vCPU-minutes."]}}